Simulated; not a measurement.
{"formula": "La7Rh3", "space_group": "P6_3mc", "property": "shifts of the vibrations at Γ with pressure", "method": {"name": "harmonic modes at Γ, from force constants by perturbation theory in r²SCAN, in cells with 2% less and more volume, with the shape and atoms relaxed", "program": "The DFT code, with our own scripts for the modes and their slopes", "known_error": "In our only test on a metal, Sb, the slope was nearly twice the measured one, while in 14 insulators without moments, half of 62 measured slopes, all under 10 cm⁻¹ per GPa, were met within 0.4."}, "notes": ["A Grüneisen parameter is −d ln ν/d ln V, and a slope is that times the frequency over the bulk modulus, both at zero pressure and 0 K.", "Under 50 cm⁻¹ neither a Grüneisen parameter nor a slope counts as a value, since a small error in the forces can change them much.", "In our tests, two codes' Grüneisen parameters differed by up to 0.15 for lines above 170 cm⁻¹, and mostly by up to 0.4 for those from 90 to 150, and none under 90 was compared. For a line near 90 cm⁻¹ that pressure softens fast, they were −5.9 and −4.4.", "In our tests on 20 non-magnetic metals in r²SCAN, 1.5 times the k-points along each axis changed the highest line's Grüneisen parameter by 3% or less in 18, and by 10 and 14% in the other two.", "The k-points can move a metal's low modes far: in our tests a denser mesh raised one by half in one metal, and made a large imaginary one real in another."], "caution": "Some of these results are doubtful; see the notes after them.", "values": {"highest_mode_slope_cm-1_per_GPa": 2.7, "highest_mode_gruneisen_parameter": 0.9, "least_gruneisen_parameter_of_modes_from_50_cm-1": -0.4, "modes": [{"frequency_cm-1": 33, "symmetry": "A2", "allowed_in": "neither Raman nor infrared", "gruneisen_parameter": null, "slope_cm-1_per_GPa": null, "kinetic_energy_and_motion": "Rh 63%, La 37%"}, {"frequency_cm-1": 34, "symmetry": "E2", "allowed_in": "Raman", "gruneisen_parameter": null, "slope_cm-1_per_GPa": null, "kinetic_energy_and_motion": "La 75%, Rh 25%"}, {"frequency_cm-1": 39, "symmetry": "B2", "allowed_in": "neither Raman nor infrared", "gruneisen_parameter": null, "slope_cm-1_per_GPa": null, "kinetic_energy_and_motion": "La 78%, Rh 22%"}, {"frequency_cm-1": 43, "symmetry": "E1", "allowed_in": "Raman and infrared", "gruneisen_parameter": null, "slope_cm-1_per_GPa": null, "kinetic_energy_and_motion": "La 64%, Rh 36%"}, {"frequency_cm-1": 48, "symmetry": "E2", "allowed_in": "Raman", "gruneisen_parameter": null, "slope_cm-1_per_GPa": null, "kinetic_energy_and_motion": "La 76%, Rh 24%"}, {"frequency_cm-1": 48, "symmetry": "A2", "allowed_in": "neither Raman nor infrared", "gruneisen_parameter": null, "slope_cm-1_per_GPa": null, "kinetic_energy_and_motion": "La 96%"}, {"frequency_cm-1": 51, "symmetry": "A1", "allowed_in": "Raman and infrared", "gruneisen_parameter": 2.8, "slope_cm-1_per_GPa": 3.1, "kinetic_energy_and_motion": "La 88%"}, {"frequency_cm-1": 53, "symmetry": "E1", "allowed_in": "Raman and infrared", "gruneisen_parameter": 3.2, "slope_cm-1_per_GPa": 3.8, "kinetic_energy_and_motion": "Rh 60%, La 40%"}, {"frequency_cm-1": 57, "symmetry": "E1", "allowed_in": "Raman and infrared", "gruneisen_parameter": 1.7, "slope_cm-1_per_GPa": 2.1, "kinetic_energy_and_motion": "La 98%"}, {"frequency_cm-1": 58, "symmetry": "B2", "allowed_in": "neither Raman nor infrared", "gruneisen_parameter": 4.0, "slope_cm-1_per_GPa": 5.2, "kinetic_energy_and_motion": "Rh 78%, La 22%"}, {"frequency_cm-1": 60, "symmetry": "E2", "allowed_in": "Raman", "gruneisen_parameter": 2.6, "slope_cm-1_per_GPa": 3.4, "kinetic_energy_and_motion": "La 65%, Rh 35%"}, {"frequency_cm-1": 63, "symmetry": "E2", "allowed_in": "Raman", "gruneisen_parameter": 1.8, "slope_cm-1_per_GPa": 2.5, "kinetic_energy_and_motion": "La 65%, Rh 35%"}, {"frequency_cm-1": 63, "symmetry": "B1", "allowed_in": "neither Raman nor infrared", "gruneisen_parameter": 1.6, "slope_cm-1_per_GPa": 2.2, "kinetic_energy_and_motion": "La 54%, Rh 46%"}, {"frequency_cm-1": 67, "symmetry": "B1", "allowed_in": "neither Raman nor infrared", "gruneisen_parameter": -0.4, "slope_cm-1_per_GPa": -0.6, "kinetic_energy_and_motion": "La 99%"}, {"frequency_cm-1": 67, "symmetry": "E2", "allowed_in": "Raman", "gruneisen_parameter": 0.6, "slope_cm-1_per_GPa": 0.8, "kinetic_energy_and_motion": "La 65%, Rh 35%"}, {"frequency_cm-1": 68, "symmetry": "E1", "allowed_in": "Raman and infrared", "gruneisen_parameter": 2.5, "slope_cm-1_per_GPa": 3.8, "kinetic_energy_and_motion": "La 55%, Rh 45%"}, {"frequency_cm-1": 74, "symmetry": "E2", "allowed_in": "Raman", "gruneisen_parameter": 2.4, "slope_cm-1_per_GPa": 3.9, "kinetic_energy_and_motion": "La 51%, Rh 49%"}, {"frequency_cm-1": 78, "symmetry": "E1", "allowed_in": "Raman and infrared", "gruneisen_parameter": 1.3, "slope_cm-1_per_GPa": 2.3, "kinetic_energy_and_motion": "La 67%, Rh 33%"}, {"frequency_cm-1": 81, "symmetry": "A2", "allowed_in": "neither Raman nor infrared", "gruneisen_parameter": 1.2, "slope_cm-1_per_GPa": 2.1, "kinetic_energy_and_motion": "La 68%, Rh 32%"}, {"frequency_cm-1": 82, "symmetry": "A1", "allowed_in": "Raman and infrared", "gruneisen_parameter": 1.8, "slope_cm-1_per_GPa": 3.3, "kinetic_energy_and_motion": "La 51%, Rh 49%"}, {"frequency_cm-1": 86, "symmetry": "B2", "allowed_in": "neither Raman nor infrared", "gruneisen_parameter": 1.4, "slope_cm-1_per_GPa": 2.7, "kinetic_energy_and_motion": "La 99%"}, {"frequency_cm-1": 87, "symmetry": "A1", "allowed_in": "Raman and infrared", "gruneisen_parameter": 0.5, "slope_cm-1_per_GPa": 0.9, "kinetic_energy_and_motion": "La 96%"}, {"frequency_cm-1": 88, "symmetry": "B1", "allowed_in": "neither Raman nor infrared", "gruneisen_parameter": 2.1, "slope_cm-1_per_GPa": 4.2, "kinetic_energy_and_motion": "La 82%, Rh 18%"}, {"frequency_cm-1": 88, "symmetry": "E1", "allowed_in": "Raman and infrared", "gruneisen_parameter": 1.8, "slope_cm-1_per_GPa": 3.6, "kinetic_energy_and_motion": "Rh 85%"}, {"frequency_cm-1": 89, "symmetry": "E2", "allowed_in": "Raman", "gruneisen_parameter": 1.6, "slope_cm-1_per_GPa": 3.1, "kinetic_energy_and_motion": "La 86%"}, {"frequency_cm-1": 92, "symmetry": "E2", "allowed_in": "Raman", "gruneisen_parameter": 1.1, "slope_cm-1_per_GPa": 2.1, "kinetic_energy_and_motion": "Rh 60%, La 40%"}, {"frequency_cm-1": 94, "symmetry": "E1", "allowed_in": "Raman and infrared", "gruneisen_parameter": 1.1, "slope_cm-1_per_GPa": 2.3, "kinetic_energy_and_motion": "La 95%"}, {"frequency_cm-1": 94, "symmetry": "A1", "allowed_in": "Raman and infrared", "gruneisen_parameter": 1.0, "slope_cm-1_per_GPa": 2.0, "kinetic_energy_and_motion": "La 68%, Rh 32%"}, {"frequency_cm-1": 94, "symmetry": "B1", "allowed_in": "neither Raman nor infrared", "gruneisen_parameter": 1.1, "slope_cm-1_per_GPa": 2.4, "kinetic_energy_and_motion": "Rh 87%"}, {"frequency_cm-1": 96, "symmetry": "E1", "allowed_in": "Raman and infrared", "gruneisen_parameter": 1.0, "slope_cm-1_per_GPa": 2.1, "kinetic_energy_and_motion": "La 97%"}, {"frequency_cm-1": 100, "symmetry": "A1", "allowed_in": "Raman and infrared", "gruneisen_parameter": 0.8, "slope_cm-1_per_GPa": 1.8, "kinetic_energy_and_motion": "Rh 78%, La 22%"}, {"frequency_cm-1": 101, "symmetry": "E2", "allowed_in": "Raman", "gruneisen_parameter": 0.9, "slope_cm-1_per_GPa": 2.0, "kinetic_energy_and_motion": "La 86%"}, {"frequency_cm-1": 101, "symmetry": "B1", "allowed_in": "neither Raman nor infrared", "gruneisen_parameter": 0.8, "slope_cm-1_per_GPa": 1.9, "kinetic_energy_and_motion": "La 86%"}, {"frequency_cm-1": 108, "symmetry": "B1", "allowed_in": "neither Raman nor infrared", "gruneisen_parameter": 1.0, "slope_cm-1_per_GPa": 2.3, "kinetic_energy_and_motion": "La 80%, Rh 20%"}, {"frequency_cm-1": 108, "symmetry": "A1", "allowed_in": "Raman and infrared", "gruneisen_parameter": 0.7, "slope_cm-1_per_GPa": 1.6, "kinetic_energy_and_motion": "La 98%"}, {"frequency_cm-1": 113, "symmetry": "E2", "allowed_in": "Raman", "gruneisen_parameter": 0.9, "slope_cm-1_per_GPa": 2.2, "kinetic_energy_and_motion": "La 91%"}, {"frequency_cm-1": 129, "symmetry": "E1", "allowed_in": "Raman and infrared", "gruneisen_parameter": 0.9, "slope_cm-1_per_GPa": 2.5, "kinetic_energy_and_motion": "La 95%"}, {"frequency_cm-1": 133, "symmetry": "B1", "allowed_in": "neither Raman nor infrared", "gruneisen_parameter": 0.9, "slope_cm-1_per_GPa": 2.7, "kinetic_energy_and_motion": "La 86%"}], "bulk_modulus_GPa": 45, "percent_change_of_axes_for_1_percent_of_volume": {"a": 0.29, "c": 0.42}}, "structure": {"cell": {"a": 10.098, "c": 6.659}, "sites": [["La", "2b", "1/3", "2/3", 0], ["La", "6c", 0.1243, 0.8757, 0.245], ["La", "6c", 0.4628, 0.5372, 0.5427], ["Rh", "6c", 0.1871, 0.8129, 0.7744]], "relaxed_in": "r²SCAN", "starting_structure": "a calculated one from the Materials Project"}, "ground_state": {"method": "r²SCAN", "program": "dft", "energy_above_hull_meV_per_atom": 0, "magnetic_order": "none"}, "notes_on_the_results": {"notes": ["If it's really a metal, free electrons largely hide the infrared lines.", "A separate calculation of its harmonic spectrum, by frozen waves, found no imaginary mode at its own wavevectors."]}, "run_times": {"this_property": ["r²SCAN relaxation in a fixed cell, 7 runs (20 atoms, 200 k-points): from 75 s (2 steps) to 2.1 min (4 steps) on 16 vCPUs (Intel Xeon), summing to 11 min.", "r²SCAN DFPT Γ-point phonons with their ground state, 3 runs (20 atoms, 200 k-points): 66 min to 2.4 h each on 16 vCPUs, summing to 4.8 h.", "Together these used 80 vCPU-hours."]}}